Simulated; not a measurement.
{"material": "amorphous Ge₃₈In₁₀Se₅₂", "nominal_atomic_percent": {"Ge": 38.0, "In": 10.0, "Se": 52.0}, "how_its_cells_were_made": "A learned potential (a NEP) cooled 6 melts of about 100 atoms (starting temperature 1200 K) at 0.7 K/ps, under 0.3 GPa, and another, PET-MAD, annealed them. VASP, in r²SCAN+rVV10 without spin, then relaxed each glass's atoms and volume at 0 K. The melts were cooled under a load, which was chosen to bring six trial glasses near their measured densities. So fast a quench leaves more disorder than a real glass has, and the composition may really crystallise or unmix.", "cell": "Number 3 of 6. One cell's values scatter about the glass's.", "atoms_in_the_cell": {"Ge": 38, "In": 10, "Se": 52}, "structure": {"method": "A learned potential's quench, last relaxed in r²SCAN+rVV10 by our DFT code.", "cubic_cell_side_angstrom": 13.871, "positions_angstrom": {"Ge": [[0.41, 5.01, 3.07], [2.71, 3.84, 5.74], [12.56, 3.18, 5.76], [2.11, 12.68, 4.58], [11.76, 6.38, 0.37], [4.2, 9.73, 6.61], [12.38, 9.46, 0.3], [5.09, 3.3, 11.5], [13.31, 6.88, 12.33], [4.05, 10.83, 4.32], [3.6, 1.62, 1.49], [13.22, 1.41, 10.0], [11.95, 12.72, 3.68], [9.49, 6.39, 10.39], [1.47, 12.37, 0.63], [7.15, 3.19, 8.49], [2.3, 8.05, 6.91], [2.98, 11.63, 11.58], [3.52, 0.97, 10.05], [11.94, 11.02, 5.66], [3.65, 6.97, 3.35], [5.99, 7.63, 2.85], [13.76, 9.18, 7.97], [6.9, 5.31, 0.28], [6.44, 12.84, 8.1], [10.9, 3.44, 8.24], [7.66, 6.27, 4.23], [2.57, 5.21, 1.71], [10.33, 8.24, 6.9], [5.66, 0.66, 4.82], [4.72, 6.05, 8.84], [13.75, 12.86, 12.48], [4.47, 11.34, 8.45], [11.93, 6.98, 10.28], [7.51, 1.96, 1.4], [7.84, 5.15, 11.82], [1.8, 8.99, 1.06], [6.32, 6.3, 6.78]], "In": [[9.07, 9.21, 12.49], [10.76, 3.5, 2.59], [10.76, 0.93, 12.06], [6.63, 12.22, 11.61], [8.1, 10.03, 4.82], [0.25, 2.67, 0.29], [9.38, 12.15, 0.6], [0.27, 0.03, 6.3], [9.07, 1.95, 5.41], [1.39, 5.52, 9.67]], "Se": [[5.55, 1.13, 8.48], [5.69, 0.29, 2.41], [11.65, 3.17, 10.74], [5.48, 5.83, 11.17], [8.45, 0.34, 13.16], [12.29, 0.31, 0.24], [8.29, 8.42, 10.18], [13.3, 2.75, 3.23], [0.04, 10.75, 1.83], [9.09, 1.68, 8.09], [6.45, 8.82, 6.9], [7.26, 12.93, 5.76], [11.01, 11.0, 12.71], [9.49, 7.88, 4.23], [4.49, 13.65, 12.18], [7.95, 4.64, 2.33], [11.45, 0.4, 5.65], [0.59, 1.99, 8.12], [13.0, 5.88, 8.47], [8.22, 12.37, 9.58], [9.24, 5.34, 8.27], [3.93, 6.22, 5.74], [7.6, 2.87, 11.08], [7.25, 10.71, 13.66], [3.47, 0.5, 5.71], [11.27, 4.03, 0.1], [10.36, 4.34, 5.07], [1.03, 1.09, 11.68], [3.53, 3.49, 3.2], [0.3, 9.1, 12.42], [12.52, 6.67, 2.62], [6.11, 10.05, 3.07], [13.22, 11.65, 7.6], [1.11, 5.24, 12.23], [9.45, 1.2, 2.81], [12.62, 8.63, 5.78], [1.71, 0.09, 2.47], [5.95, 7.46, 0.45], [2.93, 7.68, 9.35], [3.32, 4.07, 8.7], [5.12, 3.69, 0.06], [2.43, 9.01, 3.71], [9.91, 11.42, 3.0], [6.55, 2.8, 5.28], [4.93, 10.29, 10.6], [9.76, 10.76, 6.78], [11.71, 13.48, 10.02], [11.69, 9.18, 9.43], [0.6, 5.27, 5.47], [9.56, 7.3, 0.32], [2.57, 12.65, 8.99], [3.38, 10.87, 0.48]]}}, "density": {"method": "The volume that VASP's r²SCAN+rVV10 gave after the learned potential's quench.", "known_error": "It was about 4% under the measured density in 32 chalcogenide glasses and films.", "g_per_cm3": 4.99}, "thermal_conductivity": {"method": "Calculated by the harmonic theory of Allen and Feldman, in r²SCAN+rVV10 without spin, by our plane-wave PAW DFT code. That relaxed the cell's atoms again at its volume, to 0.003 eV/Å, and found its force constants by perturbation theory, at 300 eV and Γ. They were interpolated to 4×4×4 wavevectors, with the long-ranged forces of the Born charges. A mode's diffusivity sums its couplings to the others by the heat flux, and we gave that sum's delta function a Gaussian's standard deviation of 0.41 meV, which is four spacings of the lower half of the modes. The modes have Bose–Einstein statistics, and the structure is frozen at every temperature. Anharmonicity, the long free paths of sound waves, any electrons' heat and a film's interfaces are left out.", "known_error": "It usually reads low, and it failed its check on changes. For about 35 chalcogenide glasses and films at room temperature, it gave a median of about 0.75 of the measured value, and 0.6 to 1.15 for eight in ten. Most bulk selenides read about 0.7, as did Ge₂Sb₂Te₅, the best-measured film, while one laboratory's films and two Te-rich glasses mostly read high. It followed the changes among bulk Ge–Ga–Se glasses, but among like tellurides it did worse than assuming none. Other temperatures are unchecked, and many such glasses soften or crystallise below 600 K.", "at_300_k_w_per_m_k": 0.21, "along_x_y_and_z_at_300_k_w_per_m_k": [0.202, 0.195, 0.232], "by_temperature_w_per_m_k": {"100 K": 0.185, "150 K": 0.199, "200 K": 0.205, "250 K": 0.208, "300 K": 0.21, "400 K": 0.212, "500 K": 0.212, "600 K": 0.213}}, "dielectric_response": {"method": "Perturbation theory in r²SCAN+rVV10 by our DFT code, on one shifted k-point, with the ions' part from the harmonic modes at Γ. One soft mode can dominate that part in a cell.", "known_error": "These weren't checked against measurements, and defect levels in a quenched cell's gap can inflate them. In 99 chalcogenide cells the electronic constant was a median 6% above that of a method in VASP, and the static one 9%. In this cell, the program warned that the k-points may be too few for this response.", "electronic_dielectric_constant": 11.0, "static_dielectric_constant": 26.2, "mean_born_charges_e": {"Ge": 2.17, "In": 2.98, "Se": -2.16}}, "run_times": ["r²SCAN+rVV10 relaxation, perturbation theory with a field and Allen–Feldman sums in our DFT code (100 atoms): 1,169 s on 16 vCPUs (AMD EPYC)."]}